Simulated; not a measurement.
{"formula": "NiTa2O6", "space_group": "P4_2/mnm", "property": "sound speeds, the Debye temperature, and rough estimates of the thermal conductivity", "method": {"name": "Christoffel's equation for sound, starting from the crystal as relaxed in BLYP", "program": "dft", "run_in": "BLYP", "by_quantity": ["Debye temperature, longitudinal speed of sound, transverse speed of sound: BLYP, from the elastic constants"], "in_general": "The elastic constants, from strained cells in the ground state's own method, give the speeds and the Debye temperature. Cahill's model gives the conductivity of a glass, and Slack's formula a rough one for the crystal, with no scattering calculated and the anharmonicity guessed from Poisson's ratio. In our test on 51 measured crystals, with r²SCAN's elastic constants, Slack's was typically off by a factor of 2.6, either way. The ground state's own program gives the stresses. Our own scripts fit the elastic constants to them, and apply the published formulas."}, "structure": {"cell": {"a": 4.826, "c": 9.211}, "sites": [["Ni", "2a", 0, 0, 0], ["Ta", "4e", 0, 0, 0.3306], ["O", "4f", 0.3114, 0.3114, 0], ["O", "8j", 0.2966, 0.2966, 0.3246]], "relaxed_in": "BLYP", "starting_structure": "a measured one from the Crystallography Open Database"}, "values": {"longitudinal_sound_speed_of_a_polycrystal_in_km/s": 5.91, "shear_sound_speed_of_a_polycrystal_in_km/s": 3.22, "Debye_mean_of_the_sound_speeds_in_km/s": 3.53, "highest_sound_speed_in_any_direction_in_km/s": 6.53, "lowest_sound_speed_in_any_direction_in_km/s": 2.4, "acoustic_impedance_of_a_polycrystal_in_MRayl": 47.3, "Debye_temperature_from_the_elastic_constants_in_K": 460, "least_lattice_thermal_conductivity_at_300_K_by_Cahill's_model_in_W/(m_K)": 1.12, "lattice_thermal_conductivity_at_300_K_by_Slack's_formula_in_W/(m_K)": 6.6}, "notes_on_the_results": {"notes": ["Sound, from the elastic constants by the DFT code's BLYP: in a polycrystal 5.91 km/s lengthwise and 3.22 in shear, from a bulk modulus of 169 GPa, a shear modulus of 83.0 GPa and a density of 8.00 g/cm³. Its acoustic impedance is 47.3 MRayl.", "The three waves' speeds in km/s are 5.30, 4.49 and 3.06 along a; 6.53, 3.06 and 3.06 along c. Over all directions they range from 2.40 to 6.53.", "Debye temperature: 460 K, from a mean speed of 3.53 km/s, which is over the single crystal's directions and weights the slowest waves most.", "Cahill's model gives 1.12 W/(m K) at 300 K for the conductivity that its lattice would have as a glass, which is roughly the least that it could have.", "Slack's formula gives 6.6 W/(m K) at 300 K, for 18 atoms in the primitive cell and a Grüneisen parameter of 1.71, which is only guessed from Poisson's ratio, 0.29. No scattering of phonons was calculated."]}, "run_times": {"this_calculation": ["BLYP relaxation in a fixed cell for the elastic constants, 7 runs (36 atoms, 54 k-points, spin-polarised): from 55 s (4 steps) to 6.8 min (13 steps) on 16 vCPUs (AMD EPYC), summing to 21 min."]}}